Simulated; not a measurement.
{"formula": "PbTiO3", "space_group": "P2_1/m", "property": "electronic permittivity and Born charges", "method": {"name": "HSE06 perturbation theory, with the ions held, on the structure from r²SCAN", "program": "dft", "known_error": "In our tests of HSE06 on 19 crystals without moments, the electronic permittivity was typically 2% from the measured one, and at worst 35% too low."}, "notes": ["The indices and the reflectance, at normal incidence, hold well below the gap and above the vibrations, and the polarisability is by Clausius and Mossotti's relation. A single permittivity is a mean over directions, and the single index and the reflectance follow from the mean electronic permittivity. The principal indices are listed lowest first, and the birefringence is their spread.", "Tensors have x along a and y in the plane of a and b, and a Born tensor is that of the atom at its site's listed position, with a row for each direction of the field. An element's sites are numbered in the structure's order.", "The structure's stability wasn't tested in HSE06.", "The values leave out spin–orbit coupling.", "The remaining notes are on the crystal's structure and ground state.", "In a wide-gap oxide of Ti, V, Nb, Ta, Mo or W, the gap in r²SCAN is typically 0 to 15% below the measured edge of absorption, by our tests.", "With spin–orbit coupling a gap in r²SCAN is usually too narrow, so it needn't be nearer the real one than the gap without."], "caution": "The crystal's structure or ground state is in some doubt; see the notes after the results.", "structure": {"cell": {"a": 6.2, "b": 3.839, "c": 6.677, "beta": 106.03}, "sites": [["Pb", "2e", 0.0757, 0.25, 0.2832], ["Ti", "2e", 0.4552, 0.25, 0.8094], ["O", "2e", 0.1678, 0.25, 0.6315], ["O", "2e", 0.5461, 0.25, 0.1196], ["O", "2e", 0.6721, 0.25, 0.687]], "relaxed_in": "r²SCAN", "starting_structure": "a calculated one from the Alexandria database"}, "values": {"electronic_permittivity": 4.71, "refractive_index": 2.17, "principal_refractive_indices": [2.115, 2.167, 2.229], "birefringence": 0.115, "reflectance_below_the_gap": 0.136, "electronic_polarisability_Å3_per_formula_unit": 10.1, "electronic_permittivity_tensor": [[4.97, 0, 0], [0, 4.7, 0], [0, 0, 4.47]], "born_charges_e": [{"site": "Pb", "mean": 3.33, "tensor": [[3.48, 0, -0.11], [0, 3.66, 0], [-0.27, 0, 2.87]]}, {"site": "Ti", "mean": 4.65, "tensor": [[5.03, 0, 0.02], [0, 4.87, 0], [0.61, 0, 4.03]]}, {"site": "O1", "mean": -2.89, "tensor": [[-3.32, 0, -0.97], [0, -1.99, 0], [-0.98, 0, -3.37]]}, {"site": "O2", "mean": -2.56, "tensor": [[-1.1, 0, 0.08], [0, -4.16, 0], [-0.08, 0, -2.4]]}, {"site": "O3", "mean": -2.53, "tensor": [[-4.09, 0, 0.98], [0, -2.38, 0], [0.7, 0, -1.12]]}]}, "measured": ["Measured on PbTiO3 (P4mm): electronic permittivity 6.25.", "Measured on PbTiO3 (P4mm): electronic permittivity 7 (300 K).", "Measured on PbTiO3 (P4mm): refractive index 2.6977 (at 589 nm).", "Measured on PbTiO3 (tetragonal, P4mm): refractive index 2.75 (at 589 nm).", "Measured on PbTiO3 (P4mm): refractive index 2.668 (ceramic, at 633 nm, 300 K, ellipsometry)."], "ground_state": {"method": "r²SCAN", "program": "dft", "energy_above_hull_meV_per_atom": 19, "magnetic_order": "none"}, "notes_on_the_results": {"notes": ["The remaining notes are on the crystal's structure and ground state.", "The crystal lies 19 meV per atom above another structure of this formula, a measured one (COD 2107521) in space group P4mm."]}, "run_times": {"this_property": ["HSE06 single point (10 atoms, 16 k-points): 8 s on 16 vCPUs (AMD EPYC).", "HSE06 DFPT permittivity and Born charges with their ground state (10 atoms, 16 k-points, further k-points of its own for the field's response): 53 s on 16 vCPUs (AMD EPYC).", "Together these used 16 vCPU-minutes."]}}